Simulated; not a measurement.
{"formula": "YB3O6", "space_group": "Pca2_1", "property": "orbital make-up of the electronic states", "method": {"name": "r²SCAN, with Löwdin's projections of the states", "program": "our DFT code", "known_error": "In our tests on 61 crystals, our DFT code and VASP agreed within 0.05 eV on a centre and 1 point on a share nine times in ten, but another choice of orbitals often changes a share by 10 to 60% of itself, and typically moves a centre by 0.1 eV, or by 0.3 for an early metal's d and 0.7 for a metal's p."}, "notes": ["Our DFT code projects the states on free atoms' orbitals, made orthogonal by Löwdin's method, and our own script averages over energy, so counts and shares are approximate.", "A shell's centre is the mean energy of the middle 80% of its filled states, over all its element's atoms, and its marks are the means around their 10% and 90% points. Its count includes its share of the bonds, so a formally empty shell has one too.", "What a shell has below the lowest energy that is counted, as in the 2s bands of N, O and F, is left out, so its count can be short.", "Energies are from the valence-band top, and states are counted down to −12 eV. A shell may have gaps between its marks, so its centre is a mean and needn't be a level. Weight in a distant band can pull a mark far out, and the centre too.", "The shares of the highest filled and the lowest empty state are means over any states that are degenerate with them. Those within 0.3 eV can differ, since a flatter band nearby can outweigh that state.", "The rest of the states lies in shells that aren't named, such as most elements' outer s, or in no orbital, as between the atoms. Most metals' empty p shells aren't projected on, so their neighbours' counts and shares take in part of that weight.", "The d shell of Y is wide enough to take in part of the neighbours' states, so its weight in the filled states can be too high.", "The remaining notes are on the crystal's structure and ground state.", "The gap in r²SCAN is typically 20 to 30% too narrow, by our tests."], "values": {"filled_shells": {"Y 4d": {"electrons_per_atom": 1.1, "centre_eV": -2.68, "lower_mark_eV": -5.8, "upper_mark_eV": -0.6}, "B 2p": {"electrons_per_atom": 1.1, "centre_eV": -5.67, "lower_mark_eV": -8.0, "upper_mark_eV": -2.7}, "O 2p": {"electrons_per_atom": 4.9, "centre_eV": -3.16, "lower_mark_eV": -7.5, "upper_mark_eV": -0.5}}, "shares_within_0.3_eV_of_the_valence_band_top_percent": {"O 2p": 95, "Y 4d": 2, "B 2p": 1, "the rest": 2}, "shares_within_0.3_eV_of_the_conduction_band_bottom_percent": {"Y 4d": 88, "O 2p": 4, "B 2p": 2, "the rest": 5}, "shares_of_the_highest_filled_state_percent": {"O 2p": 96, "Y 4d": 2, "the rest": 2}, "shares_of_the_lowest_empty_state_percent": {"Y 4d": 89, "O 2p": 4, "B 2p": 3, "the rest": 3}}, "structure": {"cell": {"a": 18.208, "b": 4.387, "c": 4.231}, "sites": [["Y", "4a", 0.1646, 0.1899, 0], ["B", "4a", 0.0014, 0.8239, 0.0903], ["B", "4a", 0.074, 0.6722, 0.5634], ["B", "4a", 0.2126, 0.6505, 0.5191], ["O", "4a", 0.0152, 0.8651, 0.7316], ["O", "4a", 0.0629, 0.3557, 0.651], ["O", "4a", 0.069, 0.7278, 0.2263], ["O", "4a", 0.1458, 0.771, 0.6703], ["O", "4a", 0.2093, 0.3216, 0.5137], ["O", "4a", 0.2224, 0.7623, 0.1973]], "relaxed_in": "r²SCAN", "starting_structure": "a calculated one from the Alexandria database"}, "ground_state": {"method": "r²SCAN", "program": "our DFT code", "energy_above_hull_meV_per_atom": 18, "magnetic_order": "none"}, "notes_on_the_results": {"notes": ["The remaining notes are on the crystal's structure and ground state.", "The crystal lies 18 meV per atom above another structure of this formula, one built by analogy in space group Pbcn."]}, "run_times": {"this_property": ["Our DFT code, r²SCAN single point with density of states (40 atoms, 108 k-points, 507-point k-mesh for the density of states): 96 s on 16 vCPUs (AMD EPYC)."]}}